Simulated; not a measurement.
{"formula": "Ti2CoPt9", "space_group": "P4/mmm", "property": "magnetic ground state among collinear orders", "method": {"name": "r²SCAN", "program": "dft", "known_error": "On metals of V to Ni other than oxides and halides in our tests, it told rightly whether a magnet has a net moment or is an antiferromagnet in 82 of 96, made strong magnets' net moments 14% too large on average, and gave moments to 13 of 22 that have no magnetic order. Its competing phases and elements may have used any of our builds. Put on one zero, their energies agreed within 0.13 meV per atom in nine of ten, but about one magnetic run in fifty ended in another state."}, "notes": ["The moments are spins alone, and a site's is that within a sphere whose radius is about 0.4 of its atom's shortest bond.", "The values with spin–orbit coupling rest on a further run, with no atom moved and the spins started along c. All the others leave it out.", "Plain r²SCAN's moments in the antiferromagnetic metals that we tested were about right where the measured ones are large, but 1 to 2 μB too high where those are about 2 μB or less. Plain r²SCAN also gives moments, small or large, to many metals that have no magnetic order."], "caution": "Some of these results are doubtful; see the notes after them.", "structure": {"cell": {"a": 3.907, "c": 11.696}, "sites": [["Ti", "2g", 0, 0, 0.3271], ["Co", "1a", 0, 0, 0], ["Pt", "1c", 0.5, 0.5, 0], ["Pt", "2e", 0, 0.5, 0.5], ["Pt", "2h", 0.5, 0.5, 0.3339], ["Pt", "4i", 0, 0.5, 0.1676]], "relaxed_in": "r²SCAN", "starting_structure": "a calculated one from the Alexandria database"}, "values": {"magnetic_order": "antiferromagnetic", "kind_of_order_is_decided_in_this_method": false, "net_moment_μB_per_formula_unit": 0.0, "site_moments_μB": {"Ti": [0.03, -0.03], "Co": [2.4, -2.4]}, "with_spin_orbit": {"sizes_of_spin_moments_μB": {"Co": 2.39}}, "without_it_on_the_same_k_points": {"sizes_of_spin_moments_μB": {"Co": 2.4}}, "list_of_orders": [{"order": "the ground state's order (spins opposed in half of the Co–Co pairs at 3.91 Å and none at 11.71 Å)", "energy_meV_per_magnetic_atom": -173}, {"order": "spins opposed in half of the Co–Co pairs at 3.91 Å and all at 11.71 Å", "energy_meV_per_magnetic_atom": -171}, {"order": "spins opposed in none of the Co–Co pairs at 3.91 Å and all at 11.71 Å", "energy_meV_per_magnetic_atom": -132}, {"order": "spins opposed in all of the Co–Co pairs at 3.91 Å and all at 11.71 Å", "energy_meV_per_magnetic_atom": -115}, {"order": "parallel spins", "energy_meV_per_magnetic_atom": 0}]}, "ground_state": {"method": "r²SCAN", "program": "dft", "energy_above_hull_meV_per_atom": 0}, "notes_on_the_results": {"notes": ["By their coarse meshes of k-points, the list's energies can be several meV off.", "The magnetic order is undecided, since the states that were compared may fill their orbitals differently. The values are for the one that ends lowest. Spins are opposed in half of the Co–Co pairs at 3.91 Å and in all at 5.53 Å. The spins form alternating (100) layers, 3.9 Å apart.", "This is the lowest state found from seven collinear starts. The list's distances and energies, per Co, are from rougher runs with fewer k-points, on the structure relaxed from parallel spins. With the two compared states relaxed and with the full k-points, this state lies 165 meV per Co below parallel spins. The list leaves out further states, from −114 up.", "Started afresh as the opposed orders were, parallel spins lie at −132 meV per Co too, with another filling of the orbitals. So the differences from parallel spins in the list aren't couplings of the spins, and the order is in doubt.", "In its magnetic order, a distortion shifts atoms by up to 0.02 Å, which is averaged out in the structure that is given."]}}